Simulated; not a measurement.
{"formula": "RbAuTe", "space_group": "Pmma", "property": "lattice thermal conductivity", "of": {"temperature_K": 600}, "method": {"name": "the phonons' Boltzmann equation with three-phonon, four-phonon and isotope scattering, and wave-like tunnelling between branches, on forces from r²SCAN+rVV10", "program": "The DFT code, phono3py 4.13 and FourPhonon 1.3, with our own scripts for the force constants", "known_error": "In our tests near 300 K, some in PBEsol, crystals that were too anharmonic for this method or had imaginary modes came out at 0.3 to 4 times the measured value."}, "notes": ["Wavevectors q are in the reciprocal axes of the conventional cell.", "The values leave out spin–orbit coupling.", "The remaining notes are on the crystal's structure and ground state.", "Without spin–orbit coupling, a narrow gap in r²SCAN+rVV10 of a compound of Sb, Te, Hg or Tl can be too wide as well as too narrow.", "With spin–orbit coupling a gap in r²SCAN+rVV10 is usually too narrow, so it needn't be nearer the real one than the gap without."], "caution": "Some of these results are doubtful; see the notes after them.", "values": {"conductivity_W_per_m_K": null}, "structure": {"cell": {"a": 5.821, "b": 5.03, "c": 7.258}, "sites": [["Rb", "2e", 0.25, 0, 0.2913], ["Au", "2b", 0, 0.5, 0], ["Te", "2f", 0.25, 0.5, 0.6991]], "relaxed_in": "r²SCAN+rVV10", "starting_structure": "a measured one from the Crystallography Open Database"}, "ground_state": {"method": "r²SCAN+rVV10", "program": "dft", "energy_above_hull_meV_per_atom": 0, "magnetic_order": "none"}, "notes_on_the_results": {"notes": ["The conductivity isn't settled, since in displacements as large as thermal motion's at 600 K the cubic forces are 36.6% of the harmonic ones, and we trust force constants of the lattice at rest only up to 30%. The fitted force constants give no imaginary phonon.", "Its phonons' widths are on average 11.6% of their frequencies, where we trust this perturbation theory only up to 8%. The solution itself came to 0.32 W/(m K), as a mean over directions. That and the figures below may be far off, and count as no values. In our tests, crystals that were too anharmonic mostly came out at 0.4 to 0.9 times their measured conductivities, but CuI at 4 times. The force constants were fitted to the forces in 156 randomly displaced supercells, with Born charges found by perturbation theory with r²SCAN.", "By direction, the solution came to 0.49 W/(m K) along a, 0.19 along b and 0.29 along c.", "The heat capacity is 1.16 MJ/(m³ K). In displacements as large as classical thermal motion's, the cubic forces are 37% of the harmonic ones. The strongest bonds set that figure, which says little of a loosely held atom. Over all the modes, most of which carry little heat, the phonons' widths are on average 11.6% of their frequencies. Four-phonon collisions make 24% of the scattering of those that carry the heat.", "Half of the heat is carried by phonons below 25 cm⁻¹, and nine tenths below 134, in a spectrum that reaches 208. Half is carried by free paths of over 2.9 nm, in modes that hold 2.3% of the heat capacity. Half is carried by phonons that are faster than 1.1 km/s, and half by those that live longer than 2.7 ps. These medians follow whichever modes still carry the heat, so more scattering can raise them. Those figures are of the mean over directions. In the worst one, half of the heat is carried by modes that hold 0.42% of the heat capacity, and the carriers' velocities have a median component that way of 0.84 km/s, and their lifetimes a median of 5.3 ps. In the best, those are 4.3%, 1.0 km/s and 1.6 ps.", "By frequency, in steps of 20 cm⁻¹ from zero, the shares of the heat are 40, 32, 10, 5, 1, 1, 3, 3 and 3%, with 3% above 180. By branch, counted from the lowest at each wavevector, the first 6 carry 18, 31, 22, 4, 4 and 2%, and the other 12 together 21%.", "These are the 8 modes with the largest shares of the heat on this mesh of 2,145 wavevectors, each with its number of equivalent wavevectors, its frequency, speed and lifetime, and their joint share: branch 2 at q = (0, 0, 1/11), ×2, 7 cm⁻¹, 1.7 km/s, 86 ps, 3.0%; branch 3 at q = (0, 1/15, 0), ×2, 9 cm⁻¹, 1.9 km/s, 47 ps, 2.4%; branch 2 at q = (1/13, 0, 0), ×2, 7 cm⁻¹, 1.7 km/s, 56 ps, 2.1%; branch 1 at q = (0, 1/15, 1/11), ×4, 7 cm⁻¹, 1.2 km/s, 69 ps, 2.1%; branch 3 at q = (0, 0, 1/11), ×2, 9 cm⁻¹, 2.2 km/s, 28 ps, 1.7%; branch 3 at q = (1/13, 0, 1/11), ×4, 16 cm⁻¹, 2.4 km/s, 12 ps, 1.6%; branch 3 at q = (1/13, 1/15, 1/11), ×8, 18 cm⁻¹, 2.3 km/s, 7.1 ps, 1.5%; branch 2 at q = (0, 1/15, 1/11), ×4, 9 cm⁻¹, 1.5 km/s, 28 ps, 1.5%. The modes nearest Γ also stand for the longer waves that the mesh misses, so their shares, and those of the lowest frequencies, depend on the mesh. The four-phonon rates are sampled at random, so the lifetime and share of a mode that is scattered mostly that way can be far off.", "It would be 30% higher without four-phonon scattering, the same with one isotope of each element, and 1% higher by relaxation times. Tunnelling between modes gives 21% of it, or 0.07 W/(m K), which is left out of the shares of the heat above. Our own correction for the longest sound waves, which phono3py's mesh samples poorly, gives 7% of the conductivity. In grains of 100 nm, whose walls scatter every phonon, it is 0.29 W/(m K), or 91% as much. That includes 0.07 W/(m K) of tunnelling, which was calculated again with the walls' scattering added to the modes' widths. Of the heat in those grains, tunnelling aside, half is carried below 28 cm⁻¹ and nine tenths below 142, and the lowest three branches carry 66%. With tunnelling, the conductivity within such a grain is 0.46 W/(m K) along a, 0.16 along b and 0.25 along c. Tunnelling isn't calculated again for the mean values without four-phonon scattering and with one isotope of each element, but is held at 0.07 W/(m K).", "By the fitted force constants, the lowest optical mode at Γ is 39 cm⁻¹, moving the atoms mostly along b, with 91% of its kinetic energy on Te; and the lowest mode of the waves that double the cell, at q = (0, 0, 1/2), is 19 cm⁻¹, moving the atoms mostly along b, with 59% of its kinetic energy on Au, 25% on Te and 16% on Rb. Under 40 cm⁻¹ the fit can be off by tens of cm⁻¹, and can hide a weak instability. A mode can be low because its atoms are heavy, so these shares needn't show which atom is held most loosely.", "At 600 K its phonons are strongly damped. Heat then also shifts their frequencies, which is left out, and can change the value by a third or more.", "A separate calculation of its harmonic spectrum, by frozen waves, found no imaginary mode at its own wavevectors."]}, "run_times": {"this_property": ["Drawing of randomly displaced supercells: 1 s on 4 vCPUs (Intel Xeon).", "r²SCAN+rVV10 single point, 96 runs: from 7 s (24 atoms, 12 k-points) to 23 s (30 atoms, 18 k-points) on 16 vCPUs (AMD EPYC), summing to 19 min.", "r²SCAN+rVV10 single point, 64 runs: from 13 s (24 atoms, 6 k-points) to 28 s (24 atoms, 2×2×2 k-mesh) on 4 vCPUs (AMD EPYC), summing to 19 min.", "r²SCAN DFPT permittivity and Born charges with their ground state (6 atoms, 120 k-points, 336-point k-mesh for the density and further k-points of its own for the field's response): 59 s on 16 vCPUs (AMD EPYC).", "phono3py and FourPhonon, phonon Boltzmann transport with three-phonon scattering and randomly sampled four-phonon processes, after a fit of force constants to given forces (6 atoms, 2,145 three-phonon q-points): 4.8 min on 16 vCPUs (Intel Xeon).", "Together these used 7.8 vCPU-hours."]}}